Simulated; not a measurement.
{"formula": "Ca2PtGeSi2", "space_group": "Fmmm", "property": "band gap", "method": {"name": "HSE06, without phonons or spin–orbit coupling", "program": "dft", "known_error": "In our tests HSE06 closed several narrow gaps, of up to 0.3 eV, and an optical one of 0.75 eV. A zero can also be false where the real crystal has a lower symmetry."}, "structure": {"cell": {"a": 8.228, "b": 8.655, "c": 14.285}, "sites": [["Ca", "8f", 0.25, 0.25, 0.25], ["Ca", "8h", 0, 0.2457, 0], ["Pt", "8i", 0, 0, 0.1638], ["Ge", "8i", 0, 0, 0.3353], ["Si", "16n", 0.2457, 0, 0.082]], "relaxed_in": "r²SCAN", "starting_structure": "a calculated one from the Open Quantum Materials Database"}, "values": {"band_gap_eV": 0.0, "band_gap_with_spin_orbit_eV": null}, "ground_state": {"method": "r²SCAN", "program": "dft", "energy_above_hull_meV_per_atom": 9, "band_gap_eV": 0.0, "band_gap_with_spin_orbit_eV": 0.0, "magnetic_order": "none"}, "notes_on_the_results": {"notes": ["HSE06 with spin–orbit coupling wasn't run, since so plain a metal would have no gap with it either."]}, "run_times": {"this_property": ["HSE06 single point with band energies (12 atoms, 75 k-points, bands at 7 k-points): 31 s on 16 vCPUs (AMD EPYC)."]}}